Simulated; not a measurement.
{"formula": "SrWF6", "space_group": "R-3", "property": "relaxed structure and formation energy", "method": {"name": "r²SCAN+U (U = 3 eV on W)", "program": "dft", "known_error": "On oxides and halides with a U in our tests, it missed measured formation enthalpies by 0.03 eV per atom and volumes by 1% on average. Its competing phases and elements may have used any of our builds. Put on one zero, their energies agreed within 0.13 meV per atom in nine of ten, but about one magnetic run in fifty ended in another state."}, "notes": ["A learned potential took the relaxation's first steps, and DFT finished it. No distortion of lower symmetry was looked for, except any that an order of spins or orbitals brings, so the crystal may be unstable against one.", "The values with spin–orbit coupling rest on a further run, with no atom moved and the spins started along c. All the others leave it out.", "The hull is built from a list of measured and predicted phases of these elements, in the same method. Most of those were relaxed by a learned potential and then loosely by DFT, which in a few left the potential's cell as it was.", "The energies of the metals with a U, and of O₂, F₂ and Cl₂, each have a shift that is fitted to measured formation enthalpies.", "In our tests on fluorides of Cr and Co, the method favoured the metal's higher valence by about 0.2 eV per metal atom, which bears on the energy above the hull.", "The formation energy is relative to fcc Sr (ferromagnetic in r²SCAN, unlike the real metal; the moments lower that metal by about 8 meV per Sr atom), W's fitted energy and F₂'s fitted energy.", "The formation energy isn't corrected for spin–orbit coupling.", "The gap in r²SCAN+U may be too narrow, but a U on Mo or W can also open a gap in a crystal that is really a metal.", "The magnetic orders were compared without spin–orbit coupling, which is strong on W, and can change which is lowest.", "r²SCAN+U can choose the wrong magnetic order, or give one to a crystal that really has none."], "caution": "Some of these results are doubtful; see the notes after them.", "structure": {"cell": {"a": 5.52, "c": 15.954}, "sites": [["Sr", "3a", 0, 0, 0], ["W", "3b", 0, 0, 0.5], ["F", "18f", 0.0415, 0.3889, 0.2419]], "relaxed_in": "r²SCAN+U (U = 3 eV on W)", "before_relaxation": {"source": "a guess, made by putting other elements into another crystal's structure, and relaxing or resizing it with learned potentials", "space_group": "R-3", "cell": {"a": 5.918, "c": 15.675}, "sites": [["Sr", "3a", 0, 0, 0], ["W", "3b", 0, 0, 0.5], ["F", "18f", 0.0354, 0.4434, 0.2407]]}}, "values": {"formation_energy_eV_per_atom": -3.284, "energy_above_hull_meV_per_atom": 0, "band_gap_eV": 2.27, "gap_is_direct": false, "least_direct_gap_eV": 2.38, "density_g_per_cm3": 4.56, "volume_Å3_per_atom": 17.54, "magnetic_order": "ferromagnetic", "kind_of_order_is_decided_in_this_method": false, "net_moment_μB_per_formula_unit": 2.0, "band_gap_with_spin_orbit_eV": 2.16, "dimensions_of_bonding": 3, "is_polar": false, "nearest_neighbours_Å": {"W–F": 1.98, "Sr–F": 2.42}, "neighbours": {"Sr": "6 F at 2.42 Å [SrF₆ octahedron]", "W": "6 F at 1.98 Å [WF₆ octahedron]", "F": "1 W at 1.98 Å and 1 Sr at 2.42 Å"}, "lowest_mixture_of_other_formulas": [{"formula": "SrF2", "space_group": "Fm-3m", "share_of_atoms": 0.375, "formation_energy_eV_per_atom": -4.254, "structure_is_from": "the Materials Project"}, {"formula": "WF3", "space_group": "R-3c", "share_of_atoms": 0.333, "formation_energy_eV_per_atom": -2.493, "structure_is_from": "our own calculations"}, {"formula": "WF6", "space_group": "Pnma", "share_of_atoms": 0.292, "formation_energy_eV_per_atom": -2.807, "structure_is_from": "the Materials Project"}], "energy_above_that_mixture_meV_per_atom": -39}, "notes_on_the_results": {"notes": ["The lowest orders that were compared lie within 1 meV per magnetic atom of each other, so in this method the crystal would order only below about 10 K, if at all, unless other pairs of spins couple more strongly.", "Through its 6 F, Sr shares corners with 6 W. Through its 6 F, W shares corners with 6 Sr.", "Another structure of this formula, one built by analogy with a form of SrCrF₆, in space group C2/m, lies 4 meV per atom below the crystal, which counts as a tie, and its volume is about 21% smaller.", "The magnetic order is undecided, since the lowest states are too close to rank with confidence.", "The gap depends on the order: in r²SCAN+U and on the same k-points, another state, with opposed spins and no net moment, has a gap that is 0.13 eV wider.", "Occupations of the d shells' natural orbitals, out of 1 for each spin, with U = 3 eV on W: W, majority 0.98 × 2, 0.27 × 2, 0.19 and minority 0.25 × 2, 0.16, 0.13 × 2.", "The electrons with a U may settle in several states, and this is the lowest that a search found in this cell.", "The band gap is indirect, from the zone-boundary point k = (0, 0, 1.5) to Γ. Both edges of the gap belong to the majority spin. The least direct gap within one spin lies at a point near k = (0.31, −0.23, 0.42). Here k is in the reciprocal axes of the conventional cell."]}, "run_times": {"relaxation_and_ground_state": ["The learned potential PET-MAD, first guess at the structure, which DFT may not use (8 atoms): 15 s on 4 vCPUs (AMD EPYC).", "r²SCAN+U single point, 9 runs (spin-polarised): from 5 s (8 atoms, 4×4×4 k-mesh) to 18 s (8 atoms, 320 k-points) on 4 vCPUs (AMD EPYC), summing to 87 s.", "r²SCAN+U single point, 2 runs (spin-polarised): 7 s (8 atoms, 392 k-points) and 10 s (16 atoms, 196 k-points) on 16 vCPUs (AMD EPYC).", "r²SCAN+U search for the lowest filling of the orbitals, 2 runs (8 atoms, spin-polarised, light settings): 5 s (25 k-points) and 19 s (16 k-points) on 4 vCPUs (AMD EPYC).", "r²SCAN+U relaxation, 2 runs (8 atoms, 4×4×4 k-mesh, spin-polarised): 8 s (2 steps) and 32 s (14 steps) on 4 vCPUs (AMD EPYC).", "r²SCAN+U single point (8 atoms, 50 k-points, light settings): 6 s on 4 vCPUs (AMD EPYC).", "r²SCAN+U single point with band energies, 2 runs (8 atoms, 392 k-points, spin-polarised): 8 s (bands at 44 k-points) and 11 s (bands at 89 k-points) on 16 vCPUs (AMD EPYC).", "r²SCAN+U single point with band energies (8 atoms, 50 k-points, bands at 13 k-points, spin-polarised): 8 s on 4 vCPUs (AMD EPYC).", "r²SCAN+U+SOC single point with band energies (8 atoms, 50 k-points, bands at 13 k-points): 17 s on 4 vCPUs (AMD EPYC).", "r²SCAN+U+SOC single point with band energies (8 atoms, 50 k-points, with a search for the band edges over many further k-points): 8 s on 16 vCPUs (AMD EPYC).", "Together these used 25 vCPU-minutes."]}}